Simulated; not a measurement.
{"formula": "RbNaF2", "space_group": "P4/nmm", "property": "Bader charges", "method": {"name": "r²SCAN, with Bader's analysis of the density", "program": "our DFT code", "known_error": "In our tests on over 100 crystals, our DFT code's and VASP's mean charges of an element differed by 0.01 e in the median, and by about 0.3 e at most, in perchlorates, where our DFT code's match a calculation with all the electrons."}, "notes": ["A Bader charge is not an oxidation state: in a salt it's usually smaller, and in an alloy it also counts how the atoms share the space.", "Our own script averages the atoms' charges, and gives any maximum of the density on a bond between two like atoms of a non-metal or metalloid to those atoms.", "The remaining notes are on the crystal's structure and ground state.", "The gap of a halide in r²SCAN is typically 25 to 35% too narrow, by our tests."], "values": {"mean_charges_e": {"Rb": 0.89, "Na": 0.88, "F": -0.89}, "mean_basin_volumes_Å3": {"Rb": 27.2, "Na": 7.8, "F": 18.1}}, "structure": {"origin_choice": 2, "cell": {"a": 4.169, "c": 8.23}, "sites": [["Rb", "2c", 0.25, 0.25, 0.3216], ["Na", "2c", 0.25, 0.25, 0.9151], ["F", "2a", 0.75, 0.25, 0], ["F", "2c", 0.25, 0.25, 0.6505]], "relaxed_in": "r²SCAN", "starting_structure": "a calculated one from the Alexandria database"}, "ground_state": {"method": "r²SCAN", "program": "our DFT code", "energy_above_hull_meV_per_atom": 46, "magnetic_order": "none"}, "run_times": {"this_property": ["Our DFT code, r²SCAN single point with Bader charges (8 atoms, 294 k-points): 11 s on 4 vCPUs (Intel Xeon)."]}}